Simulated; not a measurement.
{"step": "C2H5* + O* → C2H4* + OH*", "face": "Rh(211)", "about": "Part of a network of reactions for the thermal atomic layer deposition of Rh on itself. The slab was cut from the crystal at rev-vdW-DF2's lattice (a = 3.811 Å), and is 8.4 Å thick, with its lowest 50% of atoms held. It has (111) terraces three atoms wide, between (100) steps. In rev-vdW-DF2's tests of this slab with Cl, CO and an adatom, a finer k-mesh than the energies' moved an energy of adsorption by up to 0.02 eV (1.3%), a wider cell (where the site was the same) by 0.006 eV (0.4%), and more held layers by 0.03 eV (1.7%), where the percentages are of those energies' mean size. The clean slab has no moment in rev-vdW-DF2, but r²SCAN+rVV10 has a magnetic state that is 2 meV an atom lower, which isn't used.", "method": "Plane-wave PAW DFT in our DFT code. rev-vdW-DF2 made the structures and vibrations, from starts that learned potentials proposed, and r²SCAN+rVV10, optB88-vdW and RPBE are single points on those structures. optB88-vdW is close kin to rev-vdW-DF2, so their agreement shows little, and RPBE has no dispersion, so it binds large fragments too weakly. A star marks what is adsorbed. Each fragment is alone in its cell on a clean face, where a film that grows is crowded and rough. Energies are electronic, with no zero-point energy unless they say so. The slab is Rh72, with its lowest 36 atoms held, in a cell of 1.07 nm² by 25 Å, with a dipole correction. Its k-mesh is 2×2 shifted for structures and 3×3 for energies, which are extrapolated from a Gaussian smearing of 0.2 eV. Each energy had a search for lower electronic states. rev-vdW-DF2's also tested for a magnet, and the other methods have spin only where it found one. Wavenumbers are with the slab held still, so by the reduced mass the stretch of a bond to one of its atoms is too low, by up to about half where that atom is much the lighter. Reactants and products are each at their lowest found, and apart, from runs that aren't among those timed here. Atoms count as bonded within 1.22 times the sum of their covalent radii plus 0.1 Å, and hollows of different stacking aren't told apart.", "search": "The learned potential PET-MAD began 18 scans and 40 guesses with the bonds half made, and refined the lowest, which it also tried at 24 other places. Another learned potential climbed from 32 copies of the lowest tops. DFT tried 4 of the lowest paths, and a lower one may exist. Moves between sites and conformers are taken to be faster than the step. One calculator jumped between all these structures, which is the likely cause of any warning on its trajectory's energy.", "known_errors": ["Against 15 barriers of small molecules on Ru, Rh, Ir and NiAl, derived from measurements (three are those of functionals that match molecular beams, one of them RPBE), the mean absolute error was 0.41 eV (46% of the mean size) in rev-vdW-DF2, 0.50 (55%) in r²SCAN+rVV10, 0.35 (39%) in optB88-vdW and 0.16 (18%) in RPBE. On average rev-vdW-DF2 put the 7 from the gas 0.56 eV (77%) too low, the 5 splittings on the surface 0.29 eV (31%) too low and the 3 recombinations 0.28 eV (22%) too high. In rev-vdW-DF2, 29 differences between them of over 0.2 eV (0.87 on average) were 58% off, and 86% had the right sign. So rev-vdW-DF2 missed our pass mark (0.2 eV and 25%, with differences under 50% off and 85% right in sign). RPBE met it. Trends between faces are barely tested. No measured case had a halogen, a precursor or a large ligand, or was on Mo or a silicide.", "A random 162 steps were searched again on PET-MAD alone, about three times as hard and from another seed. In rev-vdW-DF2 its top was over 0.1 eV lower (about 14% of a typical barrier) in 24, and that much higher in 11. Only 10 of the lower ones were converged saddles that lead to the products, and those were at most 0.5 eV lower.", "As a test of the program alone, VASP made r²SCAN+rVV10 single points on the same structures for 1099 steps of smaller fragments without spin. Its barriers differed from our DFT code's by a mean 0.004 eV (0.6% of their mean size), and by at most 0.03."], "outcome": "The top is a saddle that was converged on DFT's forces, with a negative curvature along its mode. DFT relaxations from its two sides gave the structures before and after it. Those could stop at 0.05 eV/Å, so either may be a shelf and no true minimum.", "top_above_the_reactants_eV": {"rev-vdW-DF2": 1.13, "r²SCAN+rVV10": 1.13, "optB88-vdW": 1.23, "RPBE": 1.35, "range": "0.22 eV, 18% of their mean size (0.10 eV without RPBE)"}, "reaction_energy_eV": {"rev-vdW-DF2": -0.54, "r²SCAN+rVV10": -0.63, "optB88-vdW": -0.51, "RPBE": -0.43, "range": "0.20 eV, 38% of their mean size (0.12 eV without RPBE)", "signs": "agree"}, "rates": {"about": "By transition-state theory, at kT/h over the highest in free energy of the top and the two sides, with no tunnelling, diffusion or count of equivalent paths. Where two fragments meet, a constant is per site, and is to be multiplied by both coverages. The adsorbate's atoms vibrate harmonically on a rigid slab, with imaginary modes and those under 50 cm⁻¹ raised to that, which understates the entropy of what is loosely bound.", "°C": [200, 300, 400], "forward": {"rev-vdW-DF2_zero_point_change_to_the_top_eV": -0.13, "rev-vdW-DF2_prefactor_over_the_top_at_300_°C_per_s": "1.4e+12", "log10_rate_constant_per_s": {"rev-vdW-DF2": [1.4, 3.3, 4.7], "r²SCAN+rVV10": [1.4, 3.3, 4.7], "optB88-vdW": [0.4, 2.5, 4.0], "RPBE": [-0.9, 1.4, 3.0], "range": [2.3, 1.9, 1.7], "range_without_RPBE": [1.0, 0.8, 0.7]}}, "backward": {"rev-vdW-DF2_zero_point_change_to_the_top_eV": -0.15, "rev-vdW-DF2_prefactor_over_the_top_at_300_°C_per_s": "2.1e+12", "log10_rate_constant_per_s": {"rev-vdW-DF2": [-3.9, -1.0, 1.0], "r²SCAN+rVV10": [-4.8, -1.8, 0.3], "optB88-vdW": [-4.5, -1.6, 0.5], "RPBE": [-5.1, -2.0, 0.1], "range": [1.2, 1.0, 0.9], "range_without_RPBE": [0.9, 0.8, 0.7]}}}, "in_rev-vdW-DF2": {"apart": {"C2H5*": "C to 2 Rh; H to 1 Rh", "O*": "O to 2 Rh", "C2H4*": "C to 2 Rh; C to 1 Rh", "OH*": "O to 2 Rh"}, "along_the_path": {"before": {"eV_against_the_top_on_the_structures_mesh": -0.8, "parting_C4–H7_Å": 1.15, "forming_H7–O8_Å": 2.71, "bonded": "C to 2 Rh; H to 1 Rh (×2); C to 1 Rh; O to 3 Rh"}, "top": {"eV_against_the_top_on_the_structures_mesh": 0.0, "parting_C4–H7_Å": 1.42, "forming_H7–O8_Å": 1.44, "bonded": "C to 2 Rh; C to 1 Rh; H to 1 Rh; O to 2 Rh"}, "after": {"eV_against_the_top_on_the_structures_mesh": -0.93, "parting_C4–H7_Å": 2.52, "forming_H7–O8_Å": 0.98, "bonded": "C to 2 Rh; H to 1 Rh; C to 1 Rh; O to 2 Rh"}}, "at_the_top": {"bonds_to_the_slab_Å": {"C1–Rh(s)": [2.1, 2.39], "C4–Rh(s)": [2.22], "H7–Rh(s)": [1.92], "O8–Rh(s)": [2.01, 2.01]}, "own_bonds_Å": {"C1–H2": 1.09, "C1–H3": 1.13, "C1–C4": 1.47, "C4–H5": 1.1, "C4–H6": 1.1}, "bader_charge_e": -0.69, "bader_charges_e": {"C1": -0.16, "H2": 0.06, "H3": 0.01, "C4": -0.16, "H5": 0.06, "H6": 0.05, "H7": 0.28, "O8": -0.82}, "work_function_eV": {"clean": 5.15, "with_it": 4.76}, "d_band_centre_of_the_bonded_atoms_when_clean_eV": -1.66, "largest_move_of_a_slab_atom_Å": 0.11, "wavenumbers_cm-1": "1322i 87 136 162 251 298 391 433 522 606 706 781 875 1027 1066 1082 1215 1316 1345 1409 2599 2977 3041 3061", "structure_Å": "C1 0.00 0.00 1.80; H2 0.65 0.84 2.04; H3 0.51 -0.99 1.99; C4 -1.39 0.05 2.27; H5 -1.63 0.88 2.93; H6 -1.81 -0.91 2.61; H7 -2.51 0.32 1.44; O8 -3.89 0.54 1.10; Rh(s) -1.15 0.40 0.09; Rh(s) 0.92 -1.32 0.03; Rh(s) -3.65 -0.44 -0.65; Rh(s) -3.32 2.12 0.00"}}, "run_times": ["a search for a fragment's poses with the learned potential PET-MAD (79 atoms): 133 s on 16 vCPUs (AMD EPYC).", "a search for a step's saddles with the learned potential PET-MAD (80 atoms): 2,509 s on 16 vCPUs (AMD EPYC).", "rev-vdW-DF2 search for a saddle and its ends in our DFT code, with the learned potential PET-MAD choosing the steps, 2 runs (80 atoms): 478 to 1,955 s each on 16 vCPUs (AMD EPYC).", "rev-vdW-DF2 relaxation of a slab in our DFT code (72 atoms): 34 s on 16 vCPUs (AMD EPYC).", "rev-vdW-DF2 single point on a slab in our DFT code, with a search for lower electronic states, 3 runs (72 to 80 atoms): 25 to 789 s each on 16 vCPUs (AMD EPYC).", "r²SCAN+rVV10 single point on a slab in our DFT code, with a search for lower electronic states, 2 runs (72 to 80 atoms): 122 to 627 s each on 16 vCPUs (AMD EPYC).", "optB88-vdW single point on a slab in our DFT code, with a search for lower electronic states, 2 runs (72 to 80 atoms): 38 to 71 s each on 16 vCPUs (AMD EPYC).", "RPBE single point on a slab in our DFT code, with a search for lower electronic states, 2 runs (72 to 80 atoms): 29 to 94 s each on 16 vCPUs (AMD EPYC, Intel Xeon).", "searches for saddles and their ends with a learned potential, and not DFT (80 atoms): 22 s on one shared H100.", "rev-vdW-DF2 force constants of an adsorbate by finite differences in our DFT code, 2 runs (80 atoms): 395 to 548 s each on 16 vCPUs (AMD EPYC, Intel Xeon)."]}